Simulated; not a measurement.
{"formula": "LiCoO2", "space_group": "R-3m", "property": "the elastic constants, and the bulk, shear and Young's moduli, in HSE06", "method": {"name": "small strains in HSE06, starting from the crystal as relaxed in HSE06", "program": "dft", "run_in": "HSE06", "as_run": ["The DFT code strained the relaxed crystal in HSE06. Its stresses are corrected for a coarse k-mesh by runs of r²SCAN."], "by_quantity": ["bulk modulus: HSE06, Hill's mean"], "in_general": "The crystal is relaxed in HSE06, with D3 dispersion if its ground state is in HSE06+D3 or has layers, chains or molecules, and strained slightly along each independent direction, in its magnetic order. Each cell's atoms are relaxed on a coarse k-mesh, and r²SCAN's change of stress on a fine one corrects for that, except in magnetic, correlated or nearly gapless insulators. The moduli are Hill's means at 0 K. The DFT code relaxes the crystal and each strained cell's atoms, and gives the stresses. Our own scripts combine them and fit the constants."}, "notes": ["The DFT code strained the relaxed crystal in HSE06. Its stresses are corrected for a coarse k-mesh by runs of r²SCAN."], "values": {"bulk_modulus_in_HSE06_in_GPa": 167, "shear_modulus_in_HSE06_in_GPa": 104, "Young's_modulus_in_HSE06_in_GPa": 258}, "structure": {"cell": {"a": 2.796, "c": 14.003}, "sites": [["Li", "3a", 0, 0, 0], ["Co", "3b", 0, 0, 0.5], ["O", "6c", 0, 0, 0.239]], "relaxed_in": "HSE06", "starting_structure": "a measured one from the Crystallography Open Database"}, "notes_on_the_results": {"notes": ["Elastic constants in GPa (atoms relaxed under strains of about 1%, x along a and y in the plane of a and b): C₁₁ = 420, C₁₂ = 108, C₁₃ = 64.1, C₃₃ = 251, C₄₄ = 62.8, C₁₄ = −7.6.", "A polycrystal, by Hill's mean: bulk modulus 167 GPa, shear modulus 104 GPa, Young's modulus 258 GPa, Poisson's ratio 0.24.", "Held at the hybrid's lattice and not its own, and with its atoms relaxed, r²SCAN gives a bulk modulus of 168 GPa and a shear modulus of 103 GPa."]}, "run_times": {"this_calculation": ["r²SCAN relaxation in a fixed cell for the elastic constants, 5 runs (4 atoms, 578 k-points): from 5 s (3 steps) to 13 s (5 steps) on 4 vCPUs (Intel Xeon), summing to 51 s.", "HSE06 relaxation in a fixed cell for the elastic constants, 4 runs (4 atoms, 196 k-points): from 15 s (2 steps) to 51 s (3 steps) on 16 vCPUs (Intel Xeon), summing to 2.1 min.", "r²SCAN single point for the elastic constants, 8 runs (4 atoms): from 1 s (196 k-points) to 3 s (578 k-points) on 4 vCPUs (Intel Xeon), summing to 19 s.", "Together these used 38 vCPU-minutes."]}}